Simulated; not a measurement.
{"formula": "WSe2", "space_group": "P6_3/mmc", "property": "a dopant's or impurity's charge states, levels and formation energy", "of": {"defect": "interstitial Zn"}, "series": ["Guests between the atoms in WSe2 (P6_3/mmc)", "Zn between the atoms in different crystals"], "results": {"r²SCAN+rVV10": {"method": {"name": "r²SCAN+rVV10 supercell at one k-point, searched from several starting structures in PBEsol, corrected for its size, and set against HSE06's band edges, with the energies of the states that are stable or nearly so from a larger supercell of 114 atoms at four k-points", "program": "VASP 6.6.1 for the supercells and the alignment of the band edges, and our DFT code for the host's permittivities, gap in HSE06 and competing phases, with our own scripts for the search, the relaxations and the size correction", "known_error": "As it's run here, against 10 measured levels of interstitials (all in Si or Ge), this method was 0.08 eV off on average, or 7% of the gap (18% at worst), where guessing mid-gap is 27% off. Any that it didn't find in the gap (2) count as at its edge. That passed our mark. The tests of the method as it's run here weren't blind: the calculation, and our rules for which values count, were refined after results on those cases had been seen, though nothing was fitted to them. Formation energies were checked only for 8 interstitial 3d metals in Si, and were 0.43 eV (16%) from measured ones on average, and mostly too low.", "formation_energies": "They are VASP's, all lowered by 0.02 eV, which is our DFT code's difference from it on single points at a charge of +1, each with its own elements. That is because VASP's PAW files here are lighter."}, "values": {"host_band_gap_in_HSE06_eV": 1.5, "stable_charges": [2, 1, 0], "further_charges_may_be_stable": true, "transition_levels": [{"charges": "+2/+1", "above_valence_band_eV": 0.42, "below_conduction_band_eV": 1.08}, {"charges": "+1/0", "above_valence_band_eV": 0.79, "below_conduction_band_eV": 0.71}], "formation_energy_with_fermi_level_at_valence_band_top_eV": {"+2": 1.63, "+1": 2.05, "0": 2.84}, "formation_energy_with_fermi_level_in_mid_gap_eV": 2.81, "growth_for_these_energies": {"favours_the_defect": "most", "chemical_potentials_from_elements_at_0_K_eV": {"Zn": -0.74}, "in_equilibrium_with": ["elemental W", "solid ZnSe from the Materials Project"]}, "unpaired_electrons": {"+2": 0, "+1": 1, "0": 0}, "capture_of_a_carrier": {"check_of_the_relaxation_energy": {"method": "r²SCAN+rVV10 in VASP, on its own structures, corrected for each cell's size", "in_the_first_supercell_at_one_k_point_eV": 0.03, "in_114_atoms_with_four_k_points_eV": 0.01}, "charge_before": 0, "captures": "hole", "zero_phonon_line_eV": 0.79, "relaxation_energy_eV": 0.03, "mean_phonon_energy_meV": null, "huang_rhys_factor": null, "classical_barrier_to_nonradiative_capture_eV": null, "emission_peak_if_radiative_eV": 0.75, "emission_width_at_300_K_eV": 0.1}}, "bader_charges": {"method": "Bader's partition of r²SCAN+rVV10's density in our DFT code, on VASP's structures and spins, in units of e. They are usually much smaller than formal charges.", "by_the_cell's_charge": {"+2": {"guest": 0.91, "nearest_neighbours": [{"element": "Se", "count": 6, "mean_charge": -0.66, "in_the_perfect_crystal": -0.59}]}, "+1": {"guest": 0.75, "nearest_neighbours": [{"element": "Se", "count": 6, "mean_charge": -0.65, "in_the_perfect_crystal": -0.59}]}, "0": {"guest": 0.57, "nearest_neighbours": [{"element": "Se", "count": 6, "mean_charge": -0.65, "in_the_perfect_crystal": -0.59}]}}}, "second_code": {"method": "Our DFT code repeated the stable states in r²SCAN+rVV10 as single points on VASP's structures and spins, with its own PAW files and its own energies of the elements. It then searched each for a lower electronic state, with the spin free and the atoms held. The structures, the band edges, any change in a larger supercell and any hydrogen-like estimate are taken from the first calculation, so those aren't checked.", "levels_above_valence_band": {"(+2/+1)": {"VASP_eV": 0.42, "dft_eV": 0.43, "difference_as_percent_of_the_gap": 0.8}, "(+1/0)": {"VASP_eV": 0.79, "dft_eV": 0.8, "difference_as_percent_of_the_gap": 0.7}}, "formation_energy_from_the_elements_in_mid_gap": {"VASP_eV": 2.09, "dft_eV": 2.07, "difference_as_percent": -1.1}, "search_by_charge": {"+2": "It found no state more than 0.05 eV lower.", "+1": "It found no state more than 0.05 eV lower.", "0": "It found no state more than 0.05 eV lower."}}, "g0w0": {"method": "Our DFT code ran G₀W₀ from r²SCAN, without spin–orbit coupling, on the host's own cell, with a k-mesh of 5×5×2, and on the defect's closed shells, with the supercell's 54 sites and one k-point. A closed shell's quasiparticle gives the level with the atoms held, and our own code corrects that for the cell's size, taking its charge as a point. It also adds the change that treating the layers as dielectric slabs makes to r²SCAN+rVV10's level in that cell. VASP's energy of the relaxation that follows is added where an electron leaves, and subtracted where one arrives. A level that takes several electrons at once is the mean of its steps. These levels weren't converged in the cell's size or checked against measurements, and a d or f level can depend strongly on the functional from which G₀W₀ starts.", "host's_gap_eV": 1.48, "levels": {"(+2/+1)": {"r²SCAN+rVV10's_level_as_percent_of_HSE06's_gap": 28, "G₀W₀'s_level_above_its_valence_band_eV": 0.37, "as_percent_of_its_gap": 25, "steps": [{"from_charge": 2, "to_charge": 1, "G₀W₀'s_level_with_the_atoms_held_eV": 0.46, "r²SCAN+rVV10's_relaxation_energy_eV": 0.03, "change_in_a_larger_supercell_eV": -0.06}]}, "(+1/0)": {"r²SCAN+rVV10's_level_as_percent_of_HSE06's_gap": 52, "G₀W₀'s_level_above_its_valence_band_eV": 0.76, "as_percent_of_its_gap": 51, "steps": [{"from_charge": 0, "to_charge": 1, "G₀W₀'s_level_with_the_atoms_held_eV": 0.76, "r²SCAN+rVV10's_relaxation_energy_eV": 0.03, "change_in_a_larger_supercell_eV": -0.04}]}}}}, "HSE06": {"method": {"name": "HSE06 supercell at one k-point, with the atoms relaxed from where r²SCAN+rVV10 left them after a search in PBEsol, and corrected for its size, with r²SCAN+rVV10's changes of energy in a larger supercell of 114 atoms at four k-points", "program": "Our DFT code, after the semilocal runs in VASP 6.6.1, with our own scripts for the search, the relaxations and the size correction", "known_error": "As it's run here, against 9 measured levels of interstitials (all in Si or Ge), this method was 0.13 eV off on average, or 12% of the gap (28% at worst), where guessing mid-gap is 26% off. Any that it didn't find in the gap (2) count as at its edge. That missed our pass mark, since it lacked over a fifth of the levels. It gave no value for 1 more. The tests of the method as it's run here weren't blind: the calculation, and our rules for which values count, were refined after results on those cases had been seen, though nothing was fitted to them."}, "values": {"host_band_gap_eV": 1.51, "stable_charges": [2, 1, 0], "further_charges_may_be_stable": true, "transition_levels": [{"charges": "+2/+1", "above_valence_band_eV": 0.45, "below_conduction_band_eV": 1.07}, {"charges": "+1/0", "above_valence_band_eV": 0.83, "below_conduction_band_eV": 0.68}], "capture_of_a_carrier": {"check_of_the_relaxation_energy": {"method": "r²SCAN+rVV10 in VASP, on its own structures, corrected for each cell's size", "in_the_first_supercell_at_one_k_point_eV": 0.03, "in_114_atoms_with_four_k_points_eV": 0.01}, "charge_before": 0, "captures": "hole", "zero_phonon_line_eV": 0.83, "relaxation_energy_eV": 0.02, "mean_phonon_energy_meV": null, "huang_rhys_factor": null, "classical_barrier_to_nonradiative_capture_eV": null, "emission_peak_if_radiative_eV": 0.81, "emission_width_at_300_K_eV": 0.08}}}, "DD-RSH-CAM": {"method": {"name": "DD-RSH-CAM supercell at one k-point, with the atoms relaxed from where r²SCAN+rVV10 left them after a search in PBEsol, and corrected for its size, with r²SCAN+rVV10's changes of energy in a larger supercell of 114 atoms at four k-points", "program": "Our DFT code, after the semilocal runs in VASP 6.6.1, with our own scripts for the search, the relaxations and the size correction", "known_error": "As it's run here, against 9 measured levels of interstitials (all in Si or Ge), this method was 0.23 eV off on average, or 20% of the gap (54% at worst), and mostly too high, where guessing mid-gap is 26% off. Any that it didn't find in the gap (2) count as at its edge. That missed our pass mark, since it lacked over a fifth of the levels. It gave no value for 1 more. The tests of the method as it's run here weren't blind: the calculation, and our rules for which values count, were refined after results on those cases had been seen, though nothing was fitted to them."}, "values": {"host_band_gap_eV": 1.51, "stable_charges": [2, 1, 0], "further_charges_may_be_stable": true, "transition_levels": [{"charges": "+2/+1", "above_valence_band_eV": 0.48, "below_conduction_band_eV": 1.03}, {"charges": "+1/0", "above_valence_band_eV": 0.85, "below_conduction_band_eV": 0.66}], "capture_of_a_carrier": {"check_of_the_relaxation_energy": {"method": "r²SCAN+rVV10 in VASP, on its own structures, corrected for each cell's size", "in_the_first_supercell_at_one_k_point_eV": 0.03, "in_114_atoms_with_four_k_points_eV": 0.01}, "charge_before": 0, "captures": "hole", "zero_phonon_line_eV": 0.85, "relaxation_energy_eV": 0.02, "mean_phonon_energy_meV": null, "huang_rhys_factor": null, "classical_barrier_to_nonradiative_capture_eV": null, "emission_peak_if_radiative_eV": 0.83, "emission_width_at_300_K_eV": 0.08}}}}, "agreement": "The functionals r²SCAN+rVV10, HSE06 and DD-RSH-CAM agree that this defect can turn positive (a donor level), and that it is stable at a charge of +2, +1 and 0. A level counts here however deep it is, and needn't dope the crystal. Further charges may be stable in each. Of the levels that can be compared, (+2/+1) differs most: r²SCAN+rVV10, HSE06 and DD-RSH-CAM put it 28%, 30% and 32% of the way up their gaps, and differ by 4% of the gap. These results aren't independent: the hybrids start from r²SCAN+rVV10's structures and spins, or from each other's, and try no other charge, and r²SCAN+rVV10 takes HSE06's band edges.", "formation_energy_from_the_elements_in_mid_gap": {"about": "The guest comes from its element at 0 K, and any atom that it replaces returns to its own, so no compound limits their chemical potentials. The Fermi level is in the middle of HSE06's gap, and each method has its own lowest charge there. The elements have r²SCAN's structures and magnetic orders in each method, but for weak moments and moves worth under 0.05 eV, and any change that r²SCAN found in a larger supercell is added in each. Unless it's noted otherwise, the r²SCAN and rev-vdW-DF2 values are VASP's, shifted by our DFT code's difference from it on single points in r²SCAN. The HSE06 value comes from the same code and supercells as its levels, with no dispersion forces. The rev-vdW-DF2 value comes from single points in VASP on r²SCAN's structures and spins, at each charge within 0.5 eV of the lowest in r²SCAN. HSE06's and rev-vdW-DF2's formation energies haven't been checked against measurements. The charge in mid-gap is +1 in r²SCAN+rVV10, +1 in HSE06, 0 in rev-vdW-DF2.", "r²SCAN+rVV10": {"program": "VASP, shifted towards our DFT code", "charge": 1, "energy_eV": 2.07}, "HSE06": {"program": "our DFT code", "charge": 1, "energy_eV": 2.24, "by_charge_with_fermi_level_at_valence_band_top_eV": {"+2": 1.04, "+1": 1.48, "0": 2.31}}, "rev-vdW-DF2": {"program": "VASP, shifted towards our DFT code", "charge": 0, "energy_eV": 1.91}, "agreement": {"on_the_sign": "they agree", "spread_eV": 0.33, "spread_as_percent_of_the_mean_size": 16}}, "explaining_quantities": {"about": "These are for the first supercell, and the charges that came out stable, except those whose energy is only an estimate. Each functional relaxes from the last one's structure, and stops once it's predicted to gain under 8 meV more (16 in r²SCAN, after its first step), so distances may be a few hundredths of an Å off its own minimum, or still the last one's. One k-point can split bonds that should be equal, by as much as 6% for a soft centre in a narrow gap, and so a splitting of that size doesn't show a real distortion. A guest's move off its site may be false too. Orbitals are Kohn–Sham ones at the supercell's one k-point, which misses the band edges, and count from that functional's own valence-band top with no correction for the cell's charge, so they aren't transition levels. The nearest atoms needn't all be bonded.", "host_band_edges_on_r²SCAN+rVV10's_structure_with_the_mean_potentials_aligned": {"r²SCAN+rVV10": {"valence_band_top_eV": 0.0, "conduction_band_bottom_eV": 1.12}, "HSE06": {"valence_band_top_eV": -0.2, "conduction_band_bottom_eV": 1.3}}, "host_static_permittivity_in_r²SCAN_principal_values": [6.3, 14.6, 14.6], "r²SCAN+rVV10": {"moments_and_shares": "within VASP's atomic spheres", "by_charge": {"+2": {"no_atom_moved_in_this_functional": true, "nearest_atoms_Å": {"Se": [2.55, 2.56, 2.56, 2.57, 2.57, 2.58]}, "largest_move_of_a_host_atom_Å": 0.1, "the_cell's_moment_μB": 0, "highest_filled_orbital": {"eV": -0.25, "percent_on_the_guest": 0}, "lowest_empty_orbital": {"eV": 0.64, "percent_on_the_guest": 16}}, "+1": {"no_atom_moved_in_this_functional": true, "nearest_atoms_Å": {"Se": [2.57, 2.58, 2.58, 2.59, 2.59, 2.6]}, "largest_move_of_a_host_atom_Å": 0.1, "the_cell's_moment_μB": 1, "moment_on_the_guest_μB": 0.15, "highest_filled_orbital": {"eV": 0.56, "percent_on_the_guest": 16}, "lowest_empty_orbital": {"eV": 0.77, "percent_on_the_guest": 16}}, "0": {"nearest_atoms_Å": {"Se": [2.58, 2.59, 2.59, 2.6, 2.6, 2.61]}, "largest_move_of_a_host_atom_Å": 0.12, "the_cell's_moment_μB": 0, "highest_filled_orbital": {"eV": 0.69, "percent_on_the_guest": 16}, "lowest_empty_orbital": {"eV": 1.43, "percent_on_the_guest": 0}}}}, "HSE06": {"moments_and_shares": "Hirshfeld's and Voronoi's, in our DFT code", "by_charge": {"+2": {"no_atom_moved_in_this_functional": true, "nearest_atoms_Å": {"Se": [2.56, 2.56, 2.57, 2.58, 2.58, 2.58]}, "largest_move_of_a_host_atom_Å": 0.1, "the_cell's_moment_μB": 0, "highest_filled_orbital": {"eV": -0.29, "percent_on_the_guest": 0}, "lowest_empty_orbital": {"eV": 1.01, "percent_on_the_guest": 17}}, "+1": {"no_atom_moved_in_this_functional": true, "nearest_atoms_Å": {"Se": [2.58, 2.59, 2.58, 2.59, 2.59, 2.6]}, "largest_move_of_a_host_atom_Å": 0.1, "the_cell's_moment_μB": 1, "moment_on_the_guest_μB": 0.18, "highest_filled_orbital": {"eV": 0.66, "percent_on_the_guest": 18}, "lowest_empty_orbital": {"eV": 1.14, "percent_on_the_guest": 17}}, "0": {"nearest_atoms_Å": {"Se": [2.59, 2.6, 2.6, 2.61, 2.61, 2.62]}, "largest_move_of_a_host_atom_Å": 0.12, "the_cell's_moment_μB": 0, "highest_filled_orbital": {"eV": 0.81, "percent_on_the_guest": 18}, "lowest_empty_orbital": {"eV": 1.85, "percent_on_the_guest": 1}}}}, "DD-RSH-CAM": {"moments_and_shares": "Hirshfeld's and Voronoi's, in our DFT code", "by_charge": {"+2": {"nearest_atoms_Å": {"Se": [2.56, 2.57, 2.57, 2.57, 2.58, 2.58]}, "largest_move_of_a_host_atom_Å": 0.09, "the_cell's_moment_μB": 0, "highest_filled_orbital": {"eV": -0.27, "percent_on_the_guest": 0}, "lowest_empty_orbital": {"eV": 1.08, "percent_on_the_guest": 17}}, "+1": {"no_atom_moved_in_this_functional": true, "nearest_atoms_Å": {"Se": [2.58, 2.58, 2.58, 2.59, 2.59, 2.6]}, "largest_move_of_a_host_atom_Å": 0.1, "the_cell's_moment_μB": 1, "moment_on_the_guest_μB": 0.17, "highest_filled_orbital": {"eV": 0.68, "percent_on_the_guest": 18}, "lowest_empty_orbital": {"eV": 1.2, "percent_on_the_guest": 17}}, "0": {"no_atom_moved_in_this_functional": true, "nearest_atoms_Å": {"Se": [2.59, 2.6, 2.6, 2.61, 2.61, 2.62]}, "largest_move_of_a_host_atom_Å": 0.12, "the_cell's_moment_μB": 0, "highest_filled_orbital": {"eV": 0.81, "percent_on_the_guest": 17}, "lowest_empty_orbital": {"eV": 1.84, "percent_on_the_guest": 1}}}}}, "structure": {"host": {"relaxed_in": "r²SCAN+rVV10", "relaxed_by": "our DFT code", "cell": {"a": 3.3, "c": 13.151}, "sites": [["W", "2c", "1/3", "2/3", 0.25], ["Se", "4f", "1/3", "2/3", 0.6234]], "starting_structure": "a measured one from the Crystallography Open Database"}, "defect_in_r²SCAN+rVV10": {"supercell_vectors_Å": [[9.9, 0.0, 0.0], [4.95, 8.574, 0.0], [0.0, 0.0, 13.151]], "the_16_nearest_atoms_from_the_guest_by_charge_Å": {"+2": [["Se", 0.02, -1.89, 1.71], ["Se", -1.63, 0.98, 1.71], ["Se", -1.64, -0.95, -1.73], ["Se", 0.01, 1.91, -1.72], ["Se", 1.66, -0.95, -1.72], ["Se", 1.66, 0.97, 1.72], ["W", -1.65, -0.95, 3.36], ["W", -1.65, 0.97, -3.37], ["W", 0.02, -1.91, -3.37], ["W", 1.67, -0.95, 3.36], ["W", 0.01, 1.93, 3.36], ["W", 1.68, 0.97, -3.36], ["Se", -3.28, -1.89, 1.68], ["Se", -3.29, 1.91, -1.69], ["Se", 0.01, -3.81, -1.69], ["Se", 3.32, -1.89, 1.68]], "+1": [["Se", 0.01, -1.91, 1.72], ["Se", -1.65, 0.97, 1.72], ["Se", 0.01, 1.92, -1.72], ["Se", -1.66, -0.96, -1.73], ["Se", 1.67, -0.96, -1.73], ["Se", 1.68, 0.97, 1.73], ["W", -1.65, -0.95, 3.37], ["W", -1.65, 0.96, -3.37], ["W", 1.66, -0.95, 3.37], ["W", 0.01, -1.91, -3.37], ["W", 0.0, 1.92, 3.37], ["W", 1.67, 0.96, -3.37], ["Se", -3.29, -1.9, 1.7], ["Se", -3.3, 1.91, -1.7], ["Se", 3.31, -1.9, 1.69], ["Se", 0.01, -3.81, -1.7]], "0": [["Se", 0.0, -1.92, 1.72], ["Se", 0.01, 1.93, -1.73], ["Se", -1.67, 0.97, 1.73], ["Se", 1.68, -0.96, -1.73], ["Se", -1.68, -0.97, -1.73], ["Se", 1.69, 0.98, 1.73], ["W", 1.66, -0.95, 3.37], ["W", 0.01, 1.92, 3.37], ["W", -1.65, 0.95, -3.37], ["W", -1.65, -0.95, 3.37], ["W", 0.01, -1.91, -3.37], ["W", 1.66, 0.96, -3.38], ["Se", -3.3, -1.9, 1.7], ["Se", -3.29, 1.91, -1.7], ["Se", 3.31, -1.9, 1.7], ["Se", 0.01, -3.81, -1.7]]}}}, "notes": {"on all the methods": ["Charges from +2 to 0 were calculated, in a supercell of 54 atoms whose images lie 9.9 Å apart. There, at one mean-value k-point, away from Γ, VASP relaxed 37 defect structures with PBEsol, and then, with r²SCAN+rVV10, the best at each charge that the defect held. A relaxation stops, often at its first step in the second functional, once it is predicted to gain under 4 meV more in the first or 8 meV in the second (16 after its first step), and that gain is counted. One that runs out of steps may have up to 50 meV left. The size correction (after Kumagai and Oba) uses a static permittivity of 6.4 to 14.6 by axis. That correction takes the crystal as uniform, and served for the search's comparisons of sites, structures and spins in PBEsol and r²SCAN+rVV10, and for relaxation energies. For the formation energies and levels it was then replaced, in each functional and supercell, by a like correction for a Gaussian charge in a stack of dielectric slabs, one for each layer, with 0.7 Å of vacuum between them and the same overall permittivities. That includes a dipole across the nearest gap between layers, whose size was matched to the far atoms' potentials. None of the tests against measurements used the slabs. Of the structures in PBEsol, 28 began from random places, at charges of +2, +1 and 0. Where PBEsol left other forms near the best there, the lowest few were relaxed in r²SCAN+rVV10 too. That stage found no clearly lower state that is counted.", "Each layer's mean position in its plane was held, since in a supercell one defect can make whole layers slide, as it couldn't in a large crystal. No run was made at a negative charge, since the search stops where PBEsol shows no level of the defect's own for more electrons, so such a state isn't ruled out.", "Only its likeliest places and some random ones were calculated, so a lower one may have been missed.", "A guest that takes a host atom's site, and leaves that atom between the others, can count as this defect too, but the search often misses such forms. The values aren't compared with those of the two as separate defects, which may cost less.", "Only the nearest neighbours are listed, so longer bonds may be left out.", "Every value leaves out spin–orbit coupling, which in r²SCAN+rVV10 narrows the host's gap by 0.08 eV (7%).", "The host was relaxed with its symmetry kept. On a coarser k-mesh that both codes took, VASP's gap with the supercell's PAW files differs from our DFT code's in HSE06 by +0.019 eV (+1.3%), and in DD-RSH-CAM by +0.040 eV (+2.7%).", "DD-RSH-CAM's share of exact exchange comes from the electronic permittivity in r²SCAN, and wasn't made self-consistent. Fitted to the screening in the random-phase approximation on r²SCAN's bands, its inverse range is 1.36 Å⁻¹.", "The search can still miss a lower structure. In 91 settled defects of a random sample, twelve further random starting structures at each charge that they held lowered the least energy at some Fermi level by over 0.1 eV in 11, in r²SCAN's first supercell. The median of those falls was 0.4 eV (17% of the gap), and the largest 1.9 eV. Counting unstable charges too, 27 of 424 states fell by over 0.1 eV. This record's values include no such further random structures.", "To scale any error here, 0.1 eV is 6.7% of this crystal's gap in HSE06. The tests and other runs of ours that the methods' notes cite mostly used earlier builds of the programs."], "on r²SCAN+rVV10": ["Aligned by the mean electrostatic potential, HSE06's valence-band top lies 0.20 eV below r²SCAN+rVV10's, and its conduction-band bottom 0.18 eV above r²SCAN+rVV10's, whose gap is 1.12 eV with the supercell's settings. Unless it is said below, a deep level stays put while those edges move, so its depth changes by that edge's shift.", "With r²SCAN+rVV10, VASP also relaxed the states that are stable or nearly so in a larger supercell, of 114 atoms whose images lie 14.4 Å apart, and corrected them likewise. That changed their energies by +0.03 eV at +2, −0.03 eV at +1 and −0.07 eV at 0. In that cell they and the perfect crystal were last relaxed with four k-points in place of one, which by itself changed their energies by up to 0.02 eV. The results include those changes, while the structures and the relaxation that follows a capture are the first cell's. Any other charge takes the change of the nearest one that was repeated. Counting from the valence-band top, the first cell alone gave (+2/+1) at 0.48 eV; (+1/0) at 0.83 eV.", "At a charge of +2, it has 6 Se at 2.56 Å. At a charge of +1, with one unpaired electron and 79% of the atoms' spin on one Zn and six W, it has 6 Se at 2.58 Å. At a charge of 0, it has 6 Se at 2.58 to 2.61 Å.", "From its element at 0 K, whatever else that would form, it costs 0.74 eV less.", "At a charge of 0 the defect can capture a hole from the valence-band top, which frees 0.79 eV. The atoms then move, by 1.3 amu^½ Å in mass-weighted distance, and give 0.03 eV to phonons, so the emission peaks at 0.75 eV. They relax too little within the cell for the phonons' energy to be told from noise, but by a classical estimate the band is 0.10 eV wide at half its height at 300 K. As it came, that energy is 16 meV, for a Huang–Rhys factor of 2.2, which is only for information. The two states' parabolas cross 4.2 eV up, which is the classical barrier to capture without light. Any error in HSE06's gap passes into these energies. With so little relaxation the barrier can't be told from noise either. In our tests of an earlier version of this method in GaN, emission peaks were 0.15 to 0.9 eV too low, or 4 to 26% of its gap.", "The chemical potentials rest on energies at 0 K in r²SCAN+rVV10, by our DFT code, of the elements, the host and any competing phases, each relaxed within its symmetry and searched for lower magnetic states in small cells. Those phases were picked from lists of known and predicted crystals by earlier calculations and learned potentials' estimates, so one may have been missed. Unmeasured cells that seem to be only the host with a little of the guest weren't counted."], "on HSE06": ["Our DFT code then relaxed the perfect cell and three of the defect's structures in HSE06, on the same lattice but without dispersion forces. The perfect cell's atoms moved by up to 0.01 Å, which gained 0.03 eV, and the defect's structures were given the same moves beforehand. The valence-band top and the gap of 1.51 eV are HSE06's by our DFT code for the crystal's own cell, whose atoms were relaxed likewise, but on a k-mesh and with its symmetry kept. That widened the gap by 0.01 eV.", "At each structure's end our DFT code searched for a lower electronic state, with the net spin free. The atoms were held in that search, so it can miss a state that is lower only once they have moved. For the states that count it found none more than 0.03 eV lower.", "With r²SCAN+rVV10, VASP also relaxed the states that are stable or nearly so in a larger supercell, of 114 atoms whose images lie 14.4 Å apart, and corrected them likewise. That changed their energies by +0.03 eV at +2, −0.03 eV at +1 and −0.07 eV at 0. In that cell they and the perfect crystal were last relaxed with four k-points in place of one, which by itself changed their energies by up to 0.02 eV. HSE06 wasn't run in that cell, and its energies at those charges are given the same changes. Any other charge takes the change of the nearest one that was repeated.", "As the Fermi level rises through the gap, the defect's charge goes from +2 to +1, then 0. (+2/+1) lies 0.45 eV above the valence-band top and 1.07 eV below the conduction-band bottom. (+1/0) lies 0.83 eV above the valence-band top and 0.68 eV below the conduction-band bottom. No negative state was found to be stable in the gap.", "Counting from the valence-band top, the study from r²SCAN+rVV10's energies, in HSE06's gap of 1.50 eV on r²SCAN's structure, has (+2/+1) at 0.42 eV; (+1/0) at 0.79 eV.", "At a charge of +2, it has 6 Se at 2.57 Å. At a charge of +1, with one unpaired electron and 53% of the atoms' spin on one Zn and four W, it has 6 Se at 2.59 Å. At a charge of 0, it has 6 Se at 2.59 to 2.62 Å.", "The defect's own relaxation in HSE06 gained 0.00 eV at +2, 0.00 eV at +1 and 0.00 eV at 0.", "At a charge of 0 the defect can capture a hole from the valence-band top, which frees 0.83 eV. The atoms then move, by 1.3 amu^½ Å in mass-weighted distance, and give 0.02 eV to phonons, so the emission peaks at 0.81 eV. They relax too little within the cell for the phonons' energy to be told from noise, but by a classical estimate the band is 0.08 eV wide at half its height at 300 K. As it came, that energy is 18 meV, for a Huang–Rhys factor of 1.3, which is only for information. The two states' parabolas cross 6.9 eV up, which is the classical barrier to capture without light. Any error in HSE06's gap passes into these energies. With so little relaxation the barrier can't be told from noise either. This hybrid's light, as it's calculated here, wasn't checked against measurement."], "on DD-RSH-CAM": ["Our DFT code then relaxed the perfect cell and three of the defect's structures in DD-RSH-CAM, on the same lattice but without dispersion forces. The perfect cell's atoms moved by up to 0.01 Å, which gained 0.02 eV, and the defect's structures were given the same moves beforehand. The valence-band top and the gap of 1.51 eV are DD-RSH-CAM's by our DFT code for the crystal's own cell, whose atoms were relaxed likewise, but on a k-mesh and with its symmetry kept. That widened the gap by 0.01 eV. DD-RSH-CAM's share of exact exchange falls from 100% at short range to 8% at long range, which is the inverse of the crystal's electronic permittivity, and is half way between at 0.4 Å. Where a band edge is made of d levels whose shell isn't full, DD-RSH-CAM's gap can be far too wide: by 1 to 3 eV in the monoxides from MnO to NiO (Liu et al., 2020, J. Phys.: Condens. Matter 32, 015502). In our tests it is 0.7 eV too wide in TiO₂, whose shell is empty, and in LiCoO₂, whose cobalt has no moment, it is 6.5 eV where HSE06 gives 4.2.", "At each structure's end our DFT code searched for a lower electronic state, with the net spin free. The atoms were held in that search, so it can miss a state that is lower only once they have moved. For the states that count it found none more than 0.03 eV lower.", "With r²SCAN+rVV10, VASP also relaxed the states that are stable or nearly so in a larger supercell, of 114 atoms whose images lie 14.4 Å apart, and corrected them likewise. That changed their energies by +0.03 eV at +2, −0.03 eV at +1 and −0.07 eV at 0. In that cell they and the perfect crystal were last relaxed with four k-points in place of one, which by itself changed their energies by up to 0.02 eV. DD-RSH-CAM wasn't run in that cell, and its energies at those charges are given the same changes. Any other charge takes the change of the nearest one that was repeated.", "As the Fermi level rises through the gap, the defect's charge goes from +2 to +1, then 0. (+2/+1) lies 0.48 eV above the valence-band top and 1.03 eV below the conduction-band bottom. (+1/0) lies 0.85 eV above the valence-band top and 0.66 eV below the conduction-band bottom. No negative state was found to be stable in the gap.", "Counting from the valence-band top, the study from r²SCAN+rVV10's energies, in HSE06's gap of 1.5 eV, has (+2/+1) at 0.42 eV; (+1/0) at 0.79 eV. That puts (+2/+1) 1.08 eV and (+1/0) 0.71 eV below HSE06's conduction-band bottom.", "At a charge of +2, it has 6 Se at 2.57 Å. At a charge of +1, with one unpaired electron and 66% of the atoms' spin on one Zn and six W, it has 6 Se at 2.59 Å. At a charge of 0, it has 6 Se at 2.59 to 2.62 Å.", "The defect's own relaxation in DD-RSH-CAM gained 0.00 eV at +2, 0.00 eV at +1 and 0.00 eV at 0.", "At a charge of 0 the defect can capture a hole from the valence-band top, which frees 0.85 eV. The atoms then move, by 1.3 amu^½ Å in mass-weighted distance, and give 0.02 eV to phonons, so the emission peaks at 0.83 eV. They relax too little within the cell for the phonons' energy to be told from noise, but by a classical estimate the band is 0.08 eV wide at half its height at 300 K. As it came, that energy is 21 meV, for a Huang–Rhys factor of 1.0, which is only for information. The two states' parabolas cross 7.8 eV up, which is the classical barrier to capture without light. Any error in DD-RSH-CAM's gap passes into these energies. With so little relaxation the barrier can't be told from noise either. This hybrid's light, as it's calculated here, wasn't checked against measurement."]}, "run_times": ["HSE06 single point, with a search for lower states, in our DFT code, 2 runs (54 to 55 atoms): 357 to 368 s each on 8 vCPUs (AMD EPYC).", "HSE06 relaxation, with a search for lower states, in our DFT code, 4 runs (54 to 55 atoms): 189 to 1,039 s each on 8 vCPUs (AMD EPYC, Intel Xeon).", "HSE06 band edges of the host in our DFT code (6 atoms): 7 s on 16 vCPUs (AMD EPYC).", "HSE06 relaxation of the host's own cell in our DFT code (6 atoms): 26 s on 8 vCPUs (Intel Xeon).", "HSE06 band edges of the host in our DFT code (6 atoms): 41 s on 8 vCPUs (Intel Xeon).", "DD-RSH-CAM single point, with a search for lower states, in our DFT code, 2 runs (54 to 55 atoms): 398 to 556 s each on 8 vCPUs (AMD EPYC).", "DD-RSH-CAM relaxation, with a search for lower states, in our DFT code, 4 runs (54 to 55 atoms): 185 to 2,056 s each on 8 vCPUs (AMD EPYC, Intel Xeon).", "DD-RSH-CAM band edges of the host in our DFT code (6 atoms): 7 s on 16 vCPUs (AMD EPYC).", "DD-RSH-CAM relaxation of the host's own cell in our DFT code (6 atoms): 17 s on 8 vCPUs (Intel Xeon).", "DD-RSH-CAM band edges of the host in our DFT code (6 atoms): 17 s on 8 vCPUs (AMD EPYC).", "HSE06 single point of a reference in our DFT code (2 atoms): 24 s on 8 vCPUs (AMD EPYC).", "r²SCAN+rVV10 single point, with a search for lower states, in our DFT code, 4 runs (54 to 55 atoms): 88 to 132 s each on 8 vCPUs (AMD EPYC).", "r²SCAN+rVV10 single point of a reference in our DFT code (2 atoms): 4 s on 8 vCPUs (AMD EPYC).", "G₀W₀ of the host in our DFT code (6 atoms): 12 s on 16 vCPUs (AMD EPYC).", "G₀W₀ of a doped supercell in our DFT code, 2 runs (55 atoms): 106 to 121 s each on 16 vCPUs (AMD EPYC)."]}